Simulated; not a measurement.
{"formula": "YScC", "space_group": "P2_1/m", "property": "magnetic moments under pressure", "method": {"name": "r²SCAN+rVV10, from cells of slightly less and more volume with the shape and atoms relaxed, at 0 K", "program": "dft", "known_error": "In our tests of r²SCAN on three strongly magnetic metals, the net moment's fall with pressure was within 12% of the measured one in two of them, but three times too small in YFe₂, and in 29 crystals whose d ln m/d ln V was 1 or more, another meta-GGA found no magnetic order in half, and typically differed by a factor of two in the rest."}, "notes": ["Its molecules, chains or layers are only weakly bound to one another, so the modulus, and any slope per GPa, is rough."], "caution": "The crystal's structure or ground state is in some doubt; see the notes after the results.", "structure": {"cell": {"a": 6.011, "b": 3.467, "c": 6.259, "beta": 110.09}, "sites": [["Y", "2e", 0.002, 0.25, 0.2703], ["Sc", "2e", 0.4917, 0.25, 0.7057], ["C", "2e", 0.7358, 0.25, 0.4949]], "relaxed_in": "r²SCAN+rVV10", "starting_structure": "a calculated one from the Alexandria database"}, "values": {"log_moment_slope_with_log_volume": 0.55, "hydrostatic_bulk_modulus_GPa": 68.9}, "ground_state": {"method": "r²SCAN+rVV10", "program": "dft", "energy_above_hull_meV_per_atom": 32, "magnetic_order": "ferromagnetic", "kind_of_order_is_decided_in_this_method": false}, "notes_on_the_results": {"notes": ["With 2% less and more volume (steps of 0.02 in ln V), and the shape and atoms relaxed, in the same magnetic order, the pressure changes by +1.44 and −1.32 GPa, which is a bulk modulus of 68.9 GPa. Each 1% of volume changes a by 0.25%, b by 0.27% and c by 0.47%, and the angles too.", "The integral of the spin density's size, which is 0.15 μB per atom, changes by −0.96% when squeezed and by +1.25% when stretched, so d ln m/d ln V is 0.55. The net moment changes by −0.009 and +0.011 μB per formula unit.", "The remaining notes are on the crystal's structure and ground state.", "Another structure of this formula, one from Alexandria in space group C2/m, lies 19 meV per atom below the crystal.", "The magnetic order is undecided, since no order with opposed spins was tried. DFT often gives a metal weak moments that the real one lacks, so this one's may not be real."]}, "run_times": {"this_property": ["r²SCAN+rVV10 relaxation in a fixed cell, 7 runs (6 atoms, 686 k-points, spin-polarised): from 20 s (1 step) to 52 s (4 steps) on 16 vCPUs (Intel Xeon), summing to 4.8 min."]}}